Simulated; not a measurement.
{"formula": "AgAlMo2O8", "space_group": "C2/c", "property": "electric field gradients and quadrupole couplings", "method": {"name": "r²SCAN", "program": "dft", "known_error": "In our tests on 74 crystals, 83 quadrupole couplings of various elements lay typically 10% from the measured ones, and within 25% four times in five, though small ones can be far off."}, "notes": ["The gradients are for atoms at rest. Vzz is the tensor's principal value of largest size. A coupling is the size of eQVzz/h, for the isotope's tabulated quadrupole moment Q (Stone, IAEA, INDC(NDS)-0833, 2021). A site's number counts its element's sites in the structure's order.", "The remaining notes are on the crystal's structure and ground state.", "r²SCAN puts Cu's and Ag's filled d levels too high, so such a compound's gap is typically 0.8 to 1.5 eV too narrow, and can close."], "caution": "Some of these results are doubtful; see the notes after them.", "structure": {"cell": {"a": 9.641, "b": 5.172, "c": 13.609, "beta": 90.34}, "sites": [["Ag", "4e", 0, 0.0703, 0.25], ["Al", "4a", 0, 0, 0], ["Mo", "8f", 0.1732, 0.4637, 0.885], ["O", "8f", 0.0675, 0.1753, 0.8871], ["O", "8f", 0.0983, 0.3022, 0.4622], ["O", "8f", 0.1541, 0.107, 0.0743], ["O", "8f", 0.1736, 0.4079, 0.2681]], "relaxed_in": "r²SCAN", "starting_structure": "a guess, made by putting other elements into another crystal's structure, and relaxing or resizing it with learned potentials"}, "values": {"sites": {"Ag": {"Vzz_1e21_V_per_m2": 4.81, "asymmetry": 0.56}, "Al": {"Vzz_1e21_V_per_m2": 0.51, "asymmetry": 0.74, "Vzz_axis": "towards a neighbouring O", "isotope": "27Al", "quadrupole_coupling_size_MHz": 1.8, "highest_NQR_line_MHz": 0.498}, "Mo": {"Vzz_1e21_V_per_m2": 4.26, "asymmetry": 0.4, "isotope": "95Mo", "quadrupole_coupling_size_MHz": 2.26, "highest_NQR_line_MHz": 0.66}, "O1": {"Vzz_1e21_V_per_m2": 3.49, "asymmetry": 0.92, "isotope": "17O", "quadrupole_coupling_size_MHz": 2.16, "highest_NQR_line_MHz": 0.579}, "O2": {"Vzz_1e21_V_per_m2": 3.7, "asymmetry": 0.69, "isotope": "17O", "quadrupole_coupling_size_MHz": 2.29, "highest_NQR_line_MHz": 0.638}, "O3": {"Vzz_1e21_V_per_m2": 4.12, "asymmetry": 0.2, "isotope": "17O", "quadrupole_coupling_size_MHz": 2.55, "highest_NQR_line_MHz": 0.76}, "O4": {"Vzz_1e21_V_per_m2": 1.41, "asymmetry": 0.74, "isotope": "17O", "quadrupole_coupling_size_MHz": 0.875, "highest_NQR_line_MHz": 0.241}}}, "ground_state": {"method": "r²SCAN", "program": "dft", "energy_above_hull_meV_per_atom": 1, "magnetic_order": "none"}, "notes_on_the_results": {"notes": ["By Löwdin's projections, Al's p orbital along the axis of Vzz holds 0.43 electrons, and the two across it 0.44 each on average. These counts move charge from anions to cations, so they compare only between sites with like neighbours, and to about 0.03 electron. In our tests an imbalance of under 0.2 electron followed the gradient poorly.", "Where the asymmetry is near 1, Vzz's sign and axis say little."]}, "run_times": {"this_property": ["r²SCAN single point with electric field gradients (24 atoms, 120 k-points): 10 s on 16 vCPUs (AMD EPYC).", "r²SCAN single point (24 atoms, 120 k-points): 14 s on 16 vCPUs (AMD EPYC).", "Together these used 6.4 vCPU-minutes."]}}